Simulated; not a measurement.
{"material": "amorphous La₂Si₂O₇ on monolayer WSe₂", "family": "amorphous insulators on monolayer channels", "design": {"channel": "WSe2", "host": "Si", "guest": "La", "share": 0.5, "nitrogen": 0}, "what": "one periodic stack of amorphous La₂Si₂O₇ and monolayer WSe₂, with two interfaces", "formula": "La22W12H8O81Se24Si22", "method": "A stack is periodic, with one perfect trigonal prismatic sheet of 12 formula units between the two faces of a film of the insulator. The film was melted and quenched alone by the learned potential PET-MAD, with every mass set to 25 u, and four hydrogens on each face, which extra anions balance (two H₂O in an oxide). Restraints kept it within 21 Å, the anions apart, and each hydrogen on an anion near its face. That potential, with D3's dispersion, laid the sheet on the film and set the stack's height. Then r²SCAN+rVV10 relaxed its atoms for up to about eight steps at Γ, and r²SCAN at one other k-point lined up the sheet and the film's middle by the potentials at their atoms. The insulator's edges are medians over 6 cells of the glass alone, which PET-MAD quenched and r²SCAN relaxed. They are from PBE0 with 1/ε∞ of exact exchange, in one snapshot of PET-MAD's zero-point and 300 K vibrations. The sheet is cut from the 2H crystal, as r²SCAN+rVV10 relaxes that. Its edges are the free sheet's in HSE06, each moved as spin–orbit coupling moves r²SCAN's. The code is our DFT code, but for the crystal, the spin–orbit shifts and the glass's ε∞, which are VASP's.", "check_against_measurements": {"summary": "This method failed its check, against 20 barriers for holes by photoemission on MoS₂ and WS₂ of one or more layers. A change of insulator was 1.31 eV off (root mean square), where 0.5 was allowed and predicting no change gives 1.28. The values were 1.0 eV off, and the worst, one each of TiO₂ and ZnO, 2.5 eV. Three changes of channel on silica were 0.95 eV off, against 0.57. Six conduction edges by internal photoemission were from 0.4 eV too low to 1.4 eV too high. These figures are from before hydrogen was tethered to the anions in the melt. The channel's gap, which the barrier for electrons subtracts, is unchecked, as are the density, the permittivity and the bonds.", "properties": {}}, "caveats": ["The barriers rest on the dipoles of the film's faces, which the potential and the assumed amount of hydrogen set, and the standard errors leave that out. The potential feels no long-range field, and nothing keeps a film unpolarised. So a stack's barriers are for the film's middle, between faces whose own can differ by 2 eV. An insulator that is grown on a sheet may meet it quite differently, and its screening of the sheet's gap isn't included.", "A stack has a gap if r²SCAN gives it over 0.3 eV at its one k-point. The others are averaged in, and the mean is unsound if they are the majority.", "By our own rule, a cell is partly crystallised if its cations' strongest Bragg peak is over half a perfect crystal's. Glassy ones have 0.15 to 0.4 of it, and some lie between.", "The hybrid's gaps of these glasses can miss those of real films by about 2 eV either way. Silica's is 9.9 eV against a measured 8.9 (Afanas'ev and Stesmans, 2000).", "The quick quench leaves defects in some films, such as molecules of water, or silicon with under four anions."], "against_photoemission": "This very pair wasn't compared. In the check's SiO₂ on multilayer WSe₂, the insulator's conduction edge over the channel's valence edge is 0.41 eV below one group's measured value. This design may miss by another amount.", "this_stack": {"electron_barrier_ev": 1.785, "hole_barrier_ev": 3.199, "r2scan_gap_at_one_k_point_ev": 2.239}, "mean_of_all_stacks": {"electron_barrier_ev": 2.345, "hole_barrier_ev": 2.643, "percent_with_a_gap": 100.0}, "partly_crystallised": false, "strongest_bragg_peak_of_the_cations": 0.18, "closest_pair_across_without_hydrogen": {"atoms": "Se–O", "angstrom": 2.93}, "hydrogens_on_no_anion": 0, "oxygens_with_two_or_more_hydrogens": 1, "silicons_with_under_four_anions": 0, "quench_ps": 14.7, "structure_from_learned_potential": {"lattice_angstrom": [[11.424, 0.0, 0.0], [-5.712, 9.894, 0.0], [0.0, 0.0, 26.175]], "sites_fractional": [["W", 0.1543, 0.6547, 0.0565], ["Se", 0.8203, 0.3212, 0.9916], ["Se", 0.8202, 0.3202, 0.1191], ["W", 0.3208, 0.9868, 0.0556], ["Se", 0.9882, 0.6532, 0.993], ["Se", 0.9868, 0.6538, 0.1196], ["W", 0.1523, 0.153, 0.0551], ["Se", 0.8195, 0.8195, 0.992], ["Se", 0.8205, 0.8207, 0.1193], ["W", 0.3205, 0.4885, 0.0558], ["Se", 0.9859, 0.153, 0.9921], ["Se", 0.987, 0.1537, 0.1189], ["W", 0.4873, 0.8214, 0.0554], ["Se", 0.1543, 0.4893, 0.993], ["Se", 0.1532, 0.4865, 0.1195], ["W", 0.4871, 0.3199, 0.0563], ["Se", 0.1533, 0.9859, 0.9919], ["Se", 0.1528, 0.9863, 0.1183], ["W", 0.6539, 0.6543, 0.0558], ["Se", 0.3213, 0.3215, 0.9927], ["Se", 0.3188, 0.3199, 0.1186], ["W", 0.8195, 0.9865, 0.0556], ["Se", 0.4874, 0.6541, 0.992], ["Se", 0.4874, 0.6549, 0.1188], ["W", 0.6537, 0.1535, 0.0554], ["Se", 0.3199, 0.82, 0.9922], ["Se", 0.3215, 0.8217, 0.1195], ["W", 0.8204, 0.4873, 0.0559], ["Se", 0.4866, 0.1539, 0.9924], ["Se", 0.4876, 0.153, 0.1191], ["W", 0.986, 0.8191, 0.0555], ["Se", 0.6525, 0.4863, 0.993], ["Se", 0.6536, 0.4874, 0.1197], ["W", 0.9866, 0.3201, 0.0555], ["Se", 0.6538, 0.987, 0.9917], ["Se", 0.6537, 0.9876, 0.1191], ["O", 0.4324, 0.5995, 0.3356], ["O", 0.876, 0.1707, 0.6226], ["O", 0.91, 0.4563, 0.7643], ["O", 0.3072, 0.2618, 0.4772], ["Si", 0.807, 0.2157, 0.5038], ["La", 0.6069, 0.5761, 0.2876], ["O", 0.0617, 0.3424, 0.7852], ["O", 0.7577, 0.7675, 0.4854], ["La", 0.2894, 0.3676, 0.8352], ["O", 0.2996, 0.721, 0.3743], ["La", 0.2495, 0.9439, 0.8432], ["O", 0.8388, 0.0968, 0.5224], ["La", 0.5474, 0.0269, 0.4328], ["Si", 0.0642, 0.5358, 0.6454], ["Si", 0.0971, 0.1704, 0.3433], ["O", 0.5635, 0.474, 0.473], ["Si", 0.8844, 0.0734, 0.5792], ["O", 0.4431, 0.4782, 0.763], ["La", 0.5851, 0.0446, 0.808], ["O", 0.8794, 0.3327, 0.2935], ["O", 0.6666, 0.7033, 0.6671], ["O", 0.1405, 0.3133, 0.8973], ["Si", 0.8959, 0.7521, 0.4859], ["O", 0.0527, 0.7323, 0.8434], ["Si", 0.3233, 0.2237, 0.2714], ["Si", 0.3049, 0.6183, 0.3282], ["O", 0.6478, 0.9016, 0.4164], ["O", 0.4895, 0.7922, 0.7853], ["O", 0.6342, 0.2509, 0.7673], ["O", 0.858, 0.5926, 0.4786], ["La", 0.7498, 0.3022, 0.6988], ["O", 0.3608, 0.956, 0.7701], ["O", 0.8066, 0.8668, 0.7695], ["La", 0.5397, 0.654, 0.4235], ["O", 0.2731, 0.1565, 0.8708], ["O", 0.9187, 0.3715, 0.5127], ["O", 0.7031, 0.6217, 0.3736], ["Si", 0.4238, 0.2157, 0.6046], ["O", 0.3914, 0.7493, 0.5879], ["O", 0.0053, 0.2437, 0.3474], ["O", 0.821, 0.2192, 0.8395], ["La", 0.0826, 0.9383, 0.6088], ["O", 0.2196, 0.2381, 0.3843], ["O", 0.3272, 0.7353, 0.2844], ["Si", 0.7744, 0.6484, 0.6583], ["O", 0.5785, 0.9736, 0.6771], ["O", 0.9892, 0.0152, 0.3574], ["O", 0.8284, 0.1465, 0.7465], ["O", 0.4455, 0.9739, 0.3339], ["O", 0.5621, 0.7528, 0.2409], ["O", 0.9708, 0.0948, 0.8164], ["O", 0.927, 0.7689, 0.6659], ["O", 0.0652, 0.9319, 0.7817], ["O", 0.7317, 0.5873, 0.6002], ["La", 0.7306, 0.3875, 0.8409], ["La", 0.5401, 0.0263, 0.5981], ["Si", 0.5052, 0.1291, 0.3136], ["O", 0.972, 0.8105, 0.54], ["O", 0.0684, 0.2518, 0.4577], ["O", 0.8336, 0.7609, 0.2735], ["Si", 0.0556, 0.467, 0.7559], ["Si", 0.9999, 0.3812, 0.337], ["La", 0.6208, 0.6667, 0.8114], ["Si", 0.2219, 0.3056, 0.4397], ["La", 0.4846, 0.4738, 0.6849], ["O", 0.9733, 0.8445, 0.4361], ["O", 0.1731, 0.8408, 0.3262], ["O", 0.6786, 0.1946, 0.5371], ["La", 0.1139, 0.2587, 0.6488], ["La", 0.1029, 0.493, 0.4583], ["O", 0.3069, 0.1322, 0.2214], ["O", 0.8977, 0.8446, 0.8593], ["O", 0.7314, 0.4512, 0.3088], ["O", 0.0398, 0.1084, 0.5743], ["O", 0.7343, 0.5248, 0.6975], ["O", 0.9582, 0.4448, 0.3839], ["O", 0.4093, 0.5253, 0.5919], ["O", 0.0203, 0.055, 0.6744], ["O", 0.3906, 0.8553, 0.8652], ["O", 0.365, 0.5938, 0.8525], ["O", 0.9128, 0.4712, 0.6241], ["O", 0.1703, 0.1845, 0.2891], ["Si", 0.3796, 0.7613, 0.5229], ["Si", 0.4463, 0.7563, 0.8489], ["La", 0.7807, 0.953, 0.6912], ["O", 0.3399, 0.0517, 0.5979], ["O", 0.8231, 0.5862, 0.899], ["O", 0.475, 0.7054, 0.5015], ["O", 0.6362, 0.2188, 0.3535], ["La", 0.7677, 0.4344, 0.5565], ["Si", 0.3026, 0.8262, 0.3282], ["O", 0.5331, 0.1696, 0.8665], ["Si", 0.3314, 0.5965, 0.6151], ["La", 0.7183, 0.4444, 0.4097], ["O", 0.1316, 0.6875, 0.6664], ["O", 0.6093, 0.1938, 0.2644], ["Si", 0.9395, 0.9397, 0.806], ["La", 0.997, 0.7063, 0.747], ["O", 0.7716, 0.177, 0.4444], ["Si", 0.9157, 0.1977, 0.7998], ["O", 0.4244, 0.3804, 0.2642], ["O", 0.57, 0.2526, 0.631], ["O", 0.3573, 0.6029, 0.6756], ["O", 0.7741, 0.92, 0.5947], ["La", 0.6287, 0.7005, 0.562], ["Si", 0.902, 0.7003, 0.8577], ["La", 0.9615, 0.8, 0.3484], ["O", 0.05, 0.4275, 0.6932], ["O", 0.5988, 0.8084, 0.8696], ["O", 0.1652, 0.5117, 0.606], ["Si", 0.7305, 0.3132, 0.3005], ["O", 0.1554, 0.4889, 0.3193], ["O", 0.2276, 0.6816, 0.5044], ["O", 0.3331, 0.2617, 0.6372], ["O", 0.3856, 0.1625, 0.3147], ["O", 0.4578, 0.9232, 0.5133], ["O", 0.2929, 0.4692, 0.4347], ["O", 0.5418, 0.4471, 0.8584], ["O", 0.5301, 0.2413, 0.4531], ["La", 0.8734, 0.0081, 0.4382], ["Si", 0.4655, 0.3147, 0.4871], ["La", 0.3598, 0.7947, 0.7182], ["O", 0.4801, 0.2963, 0.549], ["O", 0.8136, 0.626, 0.8043], ["O", 0.1686, 0.6192, 0.7652], ["H", 0.8587, 0.8226, 0.245], ["H", 0.3152, 0.1782, 0.1895], ["H", 0.5645, 0.7606, 0.2039], ["H", 0.483, 0.7582, 0.2515], ["H", 0.5608, 0.4672, 0.8944], ["H", 0.4667, 0.1948, 0.8765], ["H", 0.215, 0.1512, 0.8987], ["H", 0.1045, 0.3669, 0.9107]]}, "structure_after_r2scan": {"lattice_angstrom": [[11.424, 0.0, 0.0], [-5.712, 9.894, 0.0], [0.0, 0.0, 26.175]], "sites_fractional": [["W", 0.1418, 0.6448, 0.0589], ["Se", 0.8081, 0.3118, 0.9931], ["Se", 0.8084, 0.3105, 0.121], ["W", 0.3078, 0.977, 0.0575], ["Se", 0.977, 0.6437, 0.9942], ["Se", 0.974, 0.6443, 0.1221], ["W", 0.1407, 0.1443, 0.0563], ["Se", 0.8071, 0.8098, 0.993], ["Se", 0.8075, 0.811, 0.121], ["W", 0.3073, 0.4772, 0.0572], ["Se", 0.9736, 0.1438, 0.9926], ["Se", 0.9748, 0.1439, 0.1205], ["W", 0.4747, 0.8114, 0.0571], ["Se", 0.142, 0.4804, 0.994], ["Se", 0.1408, 0.476, 0.1216], ["W", 0.4737, 0.3104, 0.0578], ["Se", 0.1406, 0.9757, 0.9931], ["Se", 0.1396, 0.9769, 0.1201], ["W", 0.641, 0.6442, 0.0573], ["Se", 0.3093, 0.3124, 0.9932], ["Se", 0.3059, 0.3099, 0.1209], ["W", 0.8077, 0.9773, 0.0568], ["Se", 0.4746, 0.6444, 0.9933], ["Se", 0.4737, 0.6437, 0.1207], ["W", 0.6417, 0.1441, 0.057], ["Se", 0.3065, 0.8096, 0.9939], ["Se", 0.3096, 0.8124, 0.122], ["W", 0.809, 0.4781, 0.0576], ["Se", 0.474, 0.1439, 0.9937], ["Se", 0.4755, 0.1438, 0.1209], ["W", 0.9734, 0.8092, 0.0571], ["Se", 0.641, 0.4766, 0.9944], ["Se", 0.6412, 0.4776, 0.1215], ["W", 0.9749, 0.3109, 0.0569], ["Se", 0.641, 0.9776, 0.9928], ["Se", 0.6419, 0.9776, 0.1209], ["O", 0.4177, 0.5909, 0.331], ["O", 0.8752, 0.1591, 0.6226], ["O", 0.9163, 0.4589, 0.7633], ["O", 0.3119, 0.2661, 0.478], ["Si", 0.8111, 0.2069, 0.5047], ["La", 0.5976, 0.5725, 0.2843], ["O", 0.0689, 0.3443, 0.7854], ["O", 0.7715, 0.7783, 0.4818], ["La", 0.3022, 0.3852, 0.8446], ["O", 0.2937, 0.7201, 0.3708], ["La", 0.2575, 0.9569, 0.8409], ["O", 0.8399, 0.0858, 0.5232], ["La", 0.552, 0.042, 0.4375], ["Si", 0.0719, 0.5353, 0.6455], ["Si", 0.1, 0.1777, 0.3428], ["O", 0.5587, 0.4939, 0.4756], ["Si", 0.8984, 0.0718, 0.5789], ["O", 0.459, 0.4978, 0.7719], ["La", 0.5956, 0.0473, 0.8122], ["O", 0.8731, 0.33, 0.293], ["O", 0.6733, 0.7024, 0.6629], ["O", 0.1332, 0.3286, 0.8981], ["Si", 0.9018, 0.7496, 0.4807], ["O", 0.0627, 0.7402, 0.8437], ["Si", 0.3233, 0.2206, 0.2708], ["Si", 0.2977, 0.6207, 0.3229], ["O", 0.6385, 0.904, 0.4165], ["O", 0.4884, 0.7927, 0.7893], ["O", 0.6415, 0.2532, 0.7665], ["O", 0.8506, 0.5848, 0.4811], ["La", 0.7577, 0.2989, 0.6982], ["O", 0.368, 0.9587, 0.7692], ["O", 0.8062, 0.8687, 0.7701], ["La", 0.5258, 0.657, 0.42], ["O", 0.2708, 0.1629, 0.872], ["O", 0.9202, 0.3615, 0.5168], ["O", 0.6819, 0.6207, 0.3701], ["Si", 0.433, 0.2278, 0.6063], ["O", 0.3909, 0.75, 0.5872], ["O", 0.0174, 0.2597, 0.3476], ["O", 0.8305, 0.2254, 0.8392], ["La", 0.0797, 0.9348, 0.604], ["O", 0.2192, 0.2335, 0.3854], ["O", 0.3318, 0.746, 0.2813], ["Si", 0.7826, 0.6489, 0.6551], ["O", 0.5831, 0.9664, 0.6728], ["O", 0.9858, 0.0222, 0.3549], ["O", 0.8347, 0.1466, 0.7461], ["O", 0.4439, 0.9793, 0.3365], ["O", 0.5645, 0.7616, 0.242], ["O", 0.9754, 0.0963, 0.8171], ["O", 0.9341, 0.7699, 0.666], ["O", 0.0667, 0.9332, 0.7803], ["O", 0.7565, 0.6001, 0.5951], ["La", 0.7346, 0.3923, 0.8382], ["La", 0.5296, 0.0216, 0.5977], ["Si", 0.5029, 0.1344, 0.3164], ["O", 0.9973, 0.8245, 0.5291], ["O", 0.0664, 0.2444, 0.4583], ["O", 0.8245, 0.75, 0.2646], ["Si", 0.0622, 0.4682, 0.7558], ["Si", 0.9982, 0.388, 0.3345], ["La", 0.6329, 0.6809, 0.8232], ["Si", 0.2206, 0.3024, 0.4404], ["La", 0.4961, 0.4865, 0.6931], ["O", 0.9658, 0.8127, 0.4247], ["O", 0.1763, 0.8483, 0.3214], ["O", 0.6732, 0.1783, 0.5329], ["La", 0.1254, 0.2614, 0.6489], ["La", 0.0939, 0.4828, 0.4578], ["O", 0.2968, 0.1079, 0.2273], ["O", 0.9017, 0.847, 0.8589], ["O", 0.7302, 0.4557, 0.3081], ["O", 0.0587, 0.1241, 0.5731], ["O", 0.7366, 0.5217, 0.6933], ["O", 0.9572, 0.4503, 0.3821], ["O", 0.4181, 0.5314, 0.5887], ["O", 0.031, 0.0577, 0.6733], ["O", 0.3907, 0.8645, 0.868], ["O", 0.3933, 0.6138, 0.8642], ["O", 0.9195, 0.4692, 0.6246], ["O", 0.1741, 0.1926, 0.2888], ["Si", 0.3767, 0.76, 0.5222], ["Si", 0.4553, 0.7726, 0.8537], ["La", 0.79, 0.9516, 0.6888], ["O", 0.3395, 0.0649, 0.598], ["O", 0.8277, 0.5909, 0.8982], ["O", 0.4829, 0.7178, 0.5007], ["O", 0.6354, 0.2262, 0.3555], ["La", 0.7674, 0.4242, 0.558], ["Si", 0.3039, 0.8319, 0.3263], ["O", 0.5353, 0.1738, 0.8655], ["Si", 0.3386, 0.5977, 0.6141], ["La", 0.7193, 0.4617, 0.4084], ["O", 0.1403, 0.6873, 0.6663], ["O", 0.6035, 0.1954, 0.2663], ["Si", 0.9419, 0.9415, 0.8053], ["La", 0.0057, 0.7101, 0.7462], ["O", 0.7829, 0.1743, 0.4444], ["Si", 0.9229, 0.2002, 0.7992], ["O", 0.4268, 0.3727, 0.2562], ["O", 0.5805, 0.2529, 0.6281], ["O", 0.3648, 0.6036, 0.6748], ["O", 0.8134, 0.9128, 0.5934], ["La", 0.6352, 0.6969, 0.5579], ["Si", 0.9111, 0.7044, 0.8572], ["La", 0.9658, 0.8119, 0.3377], ["O", 0.0581, 0.428, 0.6934], ["O", 0.615, 0.8498, 0.8702], ["O", 0.1717, 0.5101, 0.6059], ["Si", 0.7271, 0.3162, 0.3011], ["O", 0.1458, 0.4997, 0.3113], ["O", 0.2257, 0.6694, 0.5033], ["O", 0.3554, 0.2818, 0.6424], ["O", 0.3867, 0.1726, 0.3188], ["O", 0.4413, 0.9211, 0.5126], ["O", 0.2866, 0.4657, 0.4337], ["O", 0.5494, 0.4527, 0.8647], ["O", 0.5469, 0.2684, 0.456], ["La", 0.8646, 0.0039, 0.4354], ["Si", 0.4719, 0.3336, 0.4894], ["La", 0.3685, 0.7945, 0.72], ["O", 0.4888, 0.3127, 0.5511], ["O", 0.8224, 0.631, 0.8034], ["O", 0.1761, 0.6195, 0.7662], ["H", 0.8515, 0.795, 0.2319], ["H", 0.3263, 0.1415, 0.1933], ["H", 0.5976, 0.8045, 0.2093], ["H", 0.484, 0.7682, 0.2492], ["H", 0.5758, 0.4701, 0.9003], ["H", 0.4758, 0.2002, 0.8818], ["H", 0.1977, 0.1436, 0.8955], ["H", 0.0533, 0.3364, 0.9006]]}, "definitions": "The barrier for holes is the channel's valence edge less the insulator's, and that for electrons is the insulator's conduction edge less the channel's. By our own rule, the glass's valence edge passes over one filled level for every 20 anions, which in oxides usually puts it 0.2 to 0.7 eV under the highest, and with nitrogen can put it further. Its conduction edge passes over up to as many empty levels that are spread over fewer than ten atoms.", "run_times": ["r²SCAN and HSE06 on the channel in our DFT code, 2 runs (3 to 12 atoms): 24 to 45 s each on 16 vCPUs (AMD EPYC, Intel Xeon).", "melt, quench and vibrations of the glass with PET-MAD, 6 runs (99 atoms): 2,179 to 2,580 s each on 4 vCPUs (AMD EPYC).", "r²SCAN relaxation of the glass in our DFT code, 6 runs (99 atoms): 121 to 336 s each on 16 vCPUs (AMD EPYC, Intel Xeon).", "levels of the glass in our DFT code, once with HSE06 and twice with dielectric-dependent PBE0, 6 runs (99 atoms): 197 to 767 s each on 16 vCPUs (AMD EPYC, Intel Xeon).", "melt and quench of the film with PET-MAD, 16 runs (133 atoms): 1,903 to 3,085 s each on 4 vCPUs (AMD EPYC).", "relaxation of the sheet on the film with PET-MAD and D3, 16 runs (169 atoms): 377 to 664 s each on 4 vCPUs (AMD EPYC).", "r²SCAN+rVV10 relaxation of the stack in our DFT code, 16 runs (169 atoms): 89 to 166 s each on 16 vCPUs (AMD EPYC, Intel Xeon)."]}